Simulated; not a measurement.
{"material": "CuAu(101) on TaB(101) (CrB structure)", "family": "metal films on borides", "design": {"metal": "CuAu(101)", "substrate": "TaB(101)"}, "interface": "CuAu(101) on TaB(101) (CrB structure)", "metal_structure": "L1₀", "model": "A clean film on a clean face, at 0 K. It is strained to a common cell with at least six of its atoms to a layer, and never to a smaller one or a multiple of that, even where the two lattices match, so it usually meets the face at many different sites. The work of adhesion is the work to part them, or twice the metal's surface energy if that is less. The contact angle follows from it by the Young–Dupré equation.", "method": "r²SCAN+rVV10 with PAW at 450 eV, in the DFT code. The learned potential PET-MAD searched for the face's reconstruction and the film's placing, and DFT relaxed the lowest that it found, with the ceramic's lower half held and the film's outer layers rigid. There is no dipole correction. Each material's crystal and surface energy, and an insulator's band edges, were calculated once beforehand, and aren't among this design's timed runs.", "check_against_measurements": {"summary": "The work of adhesion was compared with published wetting, mostly read at second hand (Samsonov 1973, Passerone 2006 and 2007, and others). Nearly all is of liquid drops, whose works were divided by 0.78, the median ratio of the liquids' measured tensions to the calculated surface energies. On 18 pairs, changes were 1.21 J/m² off, against 1.36 for predicting none. All 18 were calculated to wet fully, though 13 were measured at over 90°, perhaps on oxidised faces. Each value is then twice the metal's surface energy, whatever the substrate. With one disputed pair, Cu on TiB₂, the method is no better than predicting no change. The height is unchecked. Those pairs are all on TiB₂, ZrB₂ and HfB₂, so the other borides are unchecked, as are films of Sb, Bi and compounds.", "properties": {"work of adhesion": {"bar": "missed, with an error in a change of 1.21 J/m² where at most 0.45 was allowed, and 55% of signs right where 80% were needed", "least_change_taken_as_resolved": "1.3 J/m²"}}}, "warnings": ["The film is perfectly ordered, and none of its elements is let gather at a face. Its contact angle is only formal."], "work_of_adhesion_J_per_m2": 2.81, "work_to_part_J_per_m2": 3.24, "work_to_part_before_sides_relax_J_per_m2": 4.09, "work_to_part_by_PET_MAD_J_per_m2": 2.84, "given_back_as_sides_relax_J_per_m2": {"film": 0.7, "ceramic": 0.15}, "contact_angle_degrees": 0, "metal_surface_energy_J_per_m2": 1.41, "ceramic_surface_energy_mean_of_both_faces_J_per_m2": 3.74, "first_layer_above_highest_ceramic_atom_angstrom": 1.66, "first_layer_to_nearest_ceramic_atom": {"Au–Ta": {"least_angstrom": 2.75, "mean_angstrom": 2.78, "film_atoms": 3, "film_atoms_near_the_least": 3, "near_means_within_angstrom": 0.35}, "Au–B": {"least_angstrom": 2.37, "mean_angstrom": 2.51, "film_atoms": 3, "film_atoms_near_the_least": 2, "near_means_within_angstrom": 0.35}, "Cu–Ta": {"least_angstrom": 2.65, "mean_angstrom": 2.7, "film_atoms": 3, "film_atoms_near_the_least": 3, "near_means_within_angstrom": 0.35}, "Cu–B": {"least_angstrom": 2.12, "mean_angstrom": 2.19, "film_atoms": 3, "film_atoms_near_the_least": 3, "near_means_within_angstrom": 0.35}}, "in_the_top_angstrom_of_a_cell_of_the_bare_face": "4 B and 2 Ta", "area_angstrom2": 39.4, "film_principal_strains": [0.0153, 0.0013], "angle_as_laid_between_film_shortest_in_plane_bond_and_face_shortest_repeat_degrees": 32.5, "k_mesh": [6, 3, 1], "crystals": ["TaB is indexed in Cmcm, with a = 3.272 Å, b = 8.666 Å, c = 3.150 Å, as DFT relaxed it. It started from the Crystallography Open Database's entry 2310099, which PET-MAD relaxed first.", "CuAu is indexed in P4/mmm, with a = 2.845 Å, c = 3.533 Å, as DFT relaxed it. It started from the Crystallography Open Database's entry 9004223, which PET-MAD relaxed first."], "structure_relaxed_by_PET_MAD": {"cell_angstrom": [[4.542, 0.0, 0.0], [0.0, 8.666, 0.0], [0.0, 0.0, 27.493]], "elements": ["Ta", "Ta", "B", "B", "Ta", "Ta", "B", "B", "Ta", "B", "Ta", "B", "Ta", "Ta", "B", "B", "Ta", "Ta", "B", "B", "Ta", "Ta", "B", "B", "Ta", "Ta", "B", "B", "Ta", "Ta", "B", "B", "Cu", "Cu", "Cu", "Au", "Au", "Au", "Cu", "Cu", "Cu", "Au", "Au", "Au", "Cu", "Cu", "Cu", "Au", "Au", "Au", "Cu", "Cu", "Cu", "Au", "Au", "Au"], "positions_angstrom": [[0.65, 5.607, 5.518], [2.921, 7.39, 5.521], [0.67, 8.063, 5.5], [2.941, 4.934, 5.5], [1.836, 1.223, 6.586], [4.107, 3.11, 6.587], [1.848, 3.743, 6.371], [4.12, 0.589, 6.371], [0.726, 7.393, 7.738], [0.72, 4.866, 7.72], [2.997, 5.606, 7.738], [2.991, 8.133, 7.721], [4.168, 1.262, 8.835], [1.897, 3.072, 8.835], [4.168, 3.812, 8.835], [1.897, 0.522, 8.835], [0.788, 5.593, 10.018], [3.056, 7.4, 10.007], [0.787, 8.131, 10.008], [3.058, 4.868, 10.02], [1.966, 1.267, 11.093], [4.241, 3.068, 11.099], [1.976, 3.801, 11.123], [4.244, 0.523, 11.098], [3.127, 5.572, 12.322], [0.845, 7.439, 12.301], [3.124, 8.157, 12.263], [0.851, 4.822, 12.274], [4.305, 1.256, 13.315], [2.051, 3.065, 13.372], [4.321, 3.729, 13.339], [2.073, 0.626, 13.319], [7.79, 4.774, 15.22], [7.506, 7.464, 14.284], [7.141, 9.892, 15.374], [10.083, 5.688, 14.552], [9.611, 8.302, 15.468], [9.369, 11.466, 15.556], [9.178, 4.309, 17.611], [9.175, 6.995, 17.599], [9.214, 9.917, 17.605], [6.865, 5.658, 17.453], [6.937, 8.478, 17.571], [6.929, 11.465, 17.492], [6.456, 4.189, 19.777], [6.456, 7.078, 19.777], [6.456, 9.966, 19.777], [8.728, 5.633, 19.777], [8.728, 8.522, 19.777], [8.728, 11.411, 19.777], [8.244, 4.189, 21.993], [8.244, 7.078, 21.993], [8.244, 9.966, 21.993], [5.972, 5.633, 21.993], [5.972, 8.522, 21.993], [5.972, 11.411, 21.993]]}, "structure_relaxed_by_DFT": {"cell_angstrom": [[4.542, 0.0, 0.0], [0.0, 8.666, 0.0], [0.0, 0.0, 27.493]], "elements": ["Ta", "Ta", "B", "B", "Ta", "Ta", "B", "B", "Ta", "B", "Ta", "B", "Ta", "Ta", "B", "B", "Ta", "Ta", "B", "B", "Ta", "Ta", "B", "B", "Ta", "Ta", "B", "B", "Ta", "Ta", "B", "B", "Cu", "Cu", "Cu", "Au", "Au", "Au", "Cu", "Cu", "Cu", "Au", "Au", "Au", "Cu", "Cu", "Cu", "Au", "Au", "Au", "Cu", "Cu", "Cu", "Au", "Au", "Au"], "positions_angstrom": [[0.65, 5.607, 5.518], [2.921, 7.39, 5.521], [0.67, 8.063, 5.5], [2.941, 4.934, 5.5], [1.836, 1.223, 6.586], [4.107, 3.11, 6.587], [1.848, 3.743, 6.371], [4.12, 0.589, 6.371], [0.726, 7.393, 7.738], [0.72, 4.866, 7.72], [2.997, 5.606, 7.738], [2.991, 8.133, 7.721], [4.168, 1.262, 8.835], [1.897, 3.072, 8.835], [4.168, 3.812, 8.835], [1.897, 0.522, 8.835], [0.798, 5.591, 10.021], [3.063, 7.397, 10.005], [0.792, 8.139, 10.002], [3.063, 4.858, 10.018], [1.978, 1.269, 11.089], [4.251, 3.061, 11.094], [1.987, 3.797, 11.113], [4.258, 0.519, 11.075], [3.145, 5.557, 12.299], [0.861, 7.451, 12.275], [3.134, 8.161, 12.253], [0.865, 4.812, 12.281], [4.325, 1.245, 13.276], [2.072, 3.059, 13.346], [4.337, 3.729, 13.345], [2.097, 0.602, 13.325], [7.805, 4.812, 15.104], [7.581, 7.429, 14.238], [7.152, 9.898, 15.301], [10.084, 5.742, 14.502], [9.651, 8.327, 15.414], [9.361, 11.488, 15.478], [9.165, 4.321, 17.504], [9.16, 6.976, 17.481], [9.228, 9.926, 17.5], [6.838, 5.665, 17.334], [6.952, 8.482, 17.477], [6.935, 11.485, 17.366], [6.433, 4.194, 19.642], [6.433, 7.083, 19.642], [6.433, 9.972, 19.642], [8.704, 5.639, 19.642], [8.704, 8.528, 19.642], [8.704, 11.416, 19.642], [8.22, 4.194, 21.858], [8.22, 7.083, 21.858], [8.22, 9.972, 21.858], [5.949, 5.639, 21.858], [5.949, 8.528, 21.858], [5.949, 11.416, 21.858]]}, "work_of_adhesion_is_capped": "The calculated work to part is larger than the metal's own work of cohesion, so the work of adhesion is the latter. The work to part is the interface's, and a margin of under about 0.1 J/m² doesn't settle which would break first.", "run_times": ["search of a film's placings with PET-MAD (56 atoms): 39 s on 16 vCPUs (AMD EPYC).", "r²SCAN+rVV10 relaxation of a slab, 5 runs (24 to 56 atoms): 49 to 720 s each on 16 vCPUs (Intel Xeon)."]}